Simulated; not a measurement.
{"formula": "C5H8O5", "space_group": "C2", "property": "Bader charges", "method": {"name": "r²SCAN+rVV10, with Bader's analysis of the density", "program": "our DFT code", "known_error": "In our tests on over 100 crystals, our DFT code's and VASP's mean charges of an element differed by 0.01 e in the median, and by about 0.3 e at most, in perchlorates, where our DFT code's match a calculation with all the electrons."}, "notes": ["Sites are numbered by element in the order of the structure's list, and are given only where an element's atoms differ by 0.05 e or more.", "A Bader charge is not an oxidation state: in a salt it's usually smaller, and in an alloy it also counts how the atoms share the space.", "Our own script averages the atoms' charges, and gives any maximum of the density on a bond between two like atoms of a non-metal or metalloid to those atoms.", "The remaining notes are on the crystal's structure and ground state.", "In a crystal of molecules, the gap in r²SCAN+rVV10 was typically 35 to 45% narrower than by G₀W₀ in our tests."], "structure": {"cell": {"a": 22.401, "b": 4.074, "c": 6.942, "beta": 100.18}, "sites": [["C", "4c", 0.0749, 0, 0.3446], ["C", "4c", 0.0868, 0.7012, 0.0627], ["C", "4c", 0.1045, 0.115, 0.5481], ["C", "4c", 0.1693, 0.2272, 0.5527], ["C", "4c", 0.202, 0.2994, 0.7556], ["H", "4c", 0.0339, 0.2858, 0.643], ["H", "4c", 0.0495, 0.5355, 0.0746], ["H", "4c", 0.0705, 0.9026, 0.9647], ["H", "4c", 0.1045, 0.899, 0.6427], ["H", "4c", 0.1237, 0.5714, 0.0138], ["H", "4c", 0.1707, 0.4417, 0.4596], ["H", "4c", 0.1953, 0.0348, 0.4953], ["H", "4c", 0.2336, 0.0722, 0.1047], ["O", "4c", 0.0224, 0.0552, 0.2719], ["O", "4c", 0.0715, 0.3753, 0.6106], ["O", "4c", 0.1122, 0.8287, 0.2549], ["O", "4c", 0.1914, 0.1553, 0.9012], ["O", "4c", 0.2442, 0.5243, 0.759]], "relaxed_in": "r²SCAN+rVV10", "starting_structure": "a measured one from the Crystallography Open Database"}, "values": {"mean_charges_e": {"C": 0.86, "H": 0.23, "O": -1.22}, "charges_of_unlike_sites_e": {"C1": 1.65, "C2": 0.39, "C3": 0.57, "C4": 0.0, "C5": 1.67, "H1": 0.63, "H2": 0.07, "H3": 0.09, "H4": 0.1, "H5": 0.08, "H6": 0.07, "H7": 0.1, "H8": 0.66, "O1": -1.24, "O2": -1.18, "O3": -1.16, "O4": -1.26, "O5": -1.23}, "mean_basin_volumes_Å3": {"C": 6.7, "H": 4.9, "O": 16.3}}, "ground_state": {"method": "r²SCAN+rVV10", "program": "our DFT code", "energy_above_hull_meV_per_atom": 172, "magnetic_order": "none"}, "run_times": {"this_property": ["Our DFT code, r²SCAN+rVV10 single point with Bader charges (36 atoms, 144 k-points): 30 s on 16 vCPUs (AMD EPYC)."]}}